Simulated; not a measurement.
{"formula": "Al2SnOCl6", "space_group": "P2_1/c", "property": "band gap under pressure", "method": {"name": "r²SCAN+rVV10, from cells of slightly less and more volume with the shape and atoms relaxed, at 0 K", "program": "dft", "known_error": "In our tests of r²SCAN on nine mostly stiff crystals without moments, the gap's dE/d ln V was on average 1.0 eV from the measured one and its dE/dP 7 meV per GPa, though a soft crystal's error per GPa can be many times that."}, "notes": ["Its molecules, chains or layers are only weakly bound to one another, so the modulus, and any slope per GPa, is rough.", "The slopes leave out spin–orbit coupling, which can change them.", "The remaining notes are on the crystal's structure and ground state.", "The gap of a halide in r²SCAN+rVV10 is typically 25 to 35% too narrow, by our tests.", "With spin–orbit coupling a gap in r²SCAN+rVV10 is usually too narrow, so it needn't be nearer the real one than the gap without."], "caution": "Some of these results are doubtful; see the notes after them.", "structure": {"cell": {"a": 9.337, "b": 12.003, "c": 12.432, "beta": 132.04}, "sites": [["Al", "4e", 0.0511, 0.0112, 0.1272], ["Al", "4e", 0.3649, 0.6163, 0.6313], ["Sn", "4e", 0.2279, 0.5219, 0.0191], ["O", "4e", 0.1415, 0.558, 0.5551], ["Cl", "4e", 0.0047, 0.1396, 0.4747], ["Cl", "4e", 0.0608, 0.0908, 0.8037], ["Cl", "4e", 0.2545, 0.1257, 0.2907], ["Cl", "4e", 0.3016, 0.7246, 0.47], ["Cl", "4e", 0.4398, 0.5161, 0.3192], ["Cl", "4e", 0.4953, 0.6869, 0.8358]], "relaxed_in": "r²SCAN+rVV10", "starting_structure": "a measured one from the Crystallography Open Database"}, "values": {"gap_slope_with_pressure_meV_per_GPa": -31.4, "gap_slope_with_log_volume_eV": 0.38, "least_direct_gap_slope_with_log_volume_eV": null, "hydrostatic_bulk_modulus_GPa": 12.1}, "ground_state": {"method": "r²SCAN+rVV10", "program": "dft", "energy_above_hull_meV_per_atom": 12, "band_gap_eV": 4.33, "band_gap_with_spin_orbit_eV": 4.23, "magnetic_order": "none"}, "notes_on_the_results": {"notes": ["With 2% less and more volume (steps of 0.02 in ln V), and the shape and atoms relaxed, the pressure changes by +0.26 and −0.22 GPa, which is a bulk modulus of 12.1 GPa. Each 1% of volume changes a by 0.21%, b by 0.51% and c by 0.25%, and the angles too.", "The r²SCAN+rVV10 gap changes by −9 meV when squeezed and by +7 meV when stretched, so dE/d ln V is 0.38 eV and dE/dP is −31.4 meV per GPa.", "The least direct gap changes by −11 meV when squeezed and by +2 meV when stretched. Those make no single slope. The squeezed side alone gives a dE/d ln V of 0.56 eV and the stretched side 0.08, and neither counts as a result.", "A slope of under 1 eV in the volume is within the method's error, so even its sign is unsure.", "The remaining notes are on the crystal's structure and ground state.", "The ground state's band edges weren't searched for again with spin–orbit coupling, so its gap with that may be too wide."]}, "run_times": {"this_property": ["r²SCAN+rVV10 relaxation in a fixed cell, 9 runs (40 atoms, 36 k-points): from 25 s (3 steps) to 1.8 min (8 steps) on 16 vCPUs, summing to 8.8 min.", "r²SCAN+rVV10 single point with band energies, 3 runs (40 atoms): from 22 s (12 k-points, bands at 25 k-points) to 33 s (8 k-points, bands at 69 k-points) on 16 vCPUs, summing to 77 s.", "Together these used 2.7 vCPU-hours."]}}